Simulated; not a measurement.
{"guest": "N", "face": "TaSi₂(10-12)", "about": "N on the face and between the atoms under it. That bears on whether it gathers at the face of a growing film of TaSi2, or is buried in it. The face was cut from the crystal with a = 4.80, c = 6.59 Å, with Si outermost.", "coverage": "1 N atom in the cell, or 1.0 on each nm²", "method": "Plane-wave PAW DFT in VASP 6.6.1, with its usual datasets at 450 eV. rev-vdW-DF2 made the structures, from the proposals of the learned potential PET-MAD. RPBE, BEEF-vdW and r²SCAN+rVV10 are single points on those, with all lengths scaled to each one's own lattice. The face is an ideal one, in a small cell with no other defect, and energies are electronic unless they say otherwise. The slab is Ta24Si52, 10.2 Å thick with its lowest 24 atoms held, in a cell of 1.02 nm² by 23.9 Å. Its k-mesh is 2×2 shifted for structures and 4×3 shifted for energies, which are extrapolated from a Gaussian smearing of 0.2 eV, and have a dipole correction. The slab's runs have no spin, and each state was tested for a magnet from one start in rev-vdW-DF2. As the clean slab relaxed, an atom moved by 0.37 Å from the ideal cut. Against rev-vdW-DF2's, lengths are +0.6% in RPBE, +0.0% in BEEF-vdW, -0.5% in r²SCAN+rVV10. A depth is measured from the surface that a ball of radius 4 Å traces as it rolls over the film's nuclei. An atom is on the face where that is negative, shallow down to 2.15 Å, and deep from there to 4.3 Å.", "search": "PET-MAD relaxed 224 starts of the atom, on the face and under it, and found 87 minima that leave the other atoms on their sites. DFT relaxed the lowest few of each zone. A zone's state is the lowest that ended there. Any structure in which whole planes of the film had slid was set aside, even if lower, since these values are for the unfaulted film. PET-MAD then tried 96 bands between near minima, and 48 pushes of the atom. A top is the highest saddle that DFT converged on the lowest route that was found between two states, and was followed down on both sides. A route may begin at any site on the face whose depth is less than −0.8 Å, since moves along the face are taken to be easier. A lower state or route may exist, and a hop this near the face needn't have the bulk's barrier. Last, as a test, each buried state with a film atom over 0.6 Å off its clean site was shaken at random, by about 0.08 Å an atom, and relaxed again. One such shake can miss an unstable state.", "known_errors": ["Our check against measurements, mostly quoted ones, had only lone atoms in pure metals, with no halogen and only two on a lattice site. It added the interstitials' zero-point energies. For the deepest H's energy against the enthalpy of solution in the bulk, in 14 cases (H), rev-vdW-DF2 was off by a mean 0.11 eV (24% of their mean size), and by 21% in the changes between them, which met our mark. The first figure is 42% in RPBE, 52% in BEEF-vdW and 23% in r²SCAN+rVV10. For the face's state against the deepest, beside the enthalpy of segregation, in 15 cases (C, S, Si and H), rev-vdW-DF2 was off by a mean 0.29 eV (23% of their mean size), and by 56% in the changes between them, which missed our mark. The first figure is 25% in RPBE, 25% in BEEF-vdW and 30% in r²SCAN+rVV10. Those on a lattice site were off by 0.70 eV (50%) and 0.75 eV (79%), against measurements that we had marked beforehand as weak.", "For the barriers against measured ones, most of which are of diffusion in the bulk and were set beside the inner hop's, in 15 cases (C, H, N and O), rev-vdW-DF2 was off by a mean 0.24 eV (18% of their mean size), and by 34% in the changes between them, which missed our mark. The first figure is 17% in RPBE, 19% in BEEF-vdW and 19% in r²SCAN+rVV10.", "In random samples, the differences between a case's states and tops moved by a mean 0.01 eV (1% of their mean size) and at most 0.10 eV, in 174 cases, with two more k-points each way in rev-vdW-DF2. Lone atoms' formation energies then moved by a mean 0.01 eV (1% of their mean size) and at most 0.14 eV, in 171 cases. The Bader charges' grid wasn't tested.", "Our DFT code, a second code with its own datasets, differed on the energies between states and tops by a mean 0.02 eV (1% of their mean size) and at most 0.14 eV, in 122 cases, and in r²SCAN+rVV10 by a mean 0.02 eV (1% of their mean size) and at most 0.15 eV, in 122 cases. It didn't repeat the formation energies.", "On lattice sites, a larger slab moved those differences in rev-vdW-DF2 by a mean 0.11 eV (13% of their mean size) and at most 0.53 eV, in 18 cases, and the formation energies by a mean 0.09 eV (5% of their mean size) and at most 0.59 eV, in 20 cases.", "Between the atoms, a larger slab moved those differences in rev-vdW-DF2 by a mean 0.08 eV (4% of their mean size) and at most 0.37 eV, in 9 cases, and the formation energies by a mean 0.05 eV (4% of their mean size) and at most 0.20 eV, in 9 cases.", "With three times the starts, on the same potential, 1 of 119 states and 1 of 15 tops were new or over 0.05 eV lower."], "states": {"on the face": {"formation_energy_eV": {"from": "NH3 less 3/2 H2, in the gas", "rev-vdW-DF2": -0.56, "RPBE": -0.1, "BEEF-vdW": -0.39, "r²SCAN+rVV10": -0.44, "range": "0.46 eV, 123% of their mean size", "signs": "agree"}, "in_rev-vdW-DF2": {"depth_Å": -0.93, "height_over_the_clean_face's_outermost_atoms_Å": -0.18, "nearest_neighbours_Å": {"Si": [1.75], "Ta": [2.01, 2.12]}, "bader_charge_e": -1.63, "largest_move_of_a_film_atom_Å": 0.73, "strain_energy_of_the_film_without_its_guests_on_the_structures_mesh_eV": 0.57, "wavenumbers_cm-1": "359 440 692", "it_and_its_neighbours_Å": "N 0.00 0.00 -0.18; Si 1.75 -0.13 -0.12; Ta -1.24 1.26 -1.13; Ta -0.09 -1.64 -1.52"}}, "shallow": {"formation_energy_eV": {"from": "NH3 less 3/2 H2, in the gas", "rev-vdW-DF2": 1.12, "RPBE": 1.69, "BEEF-vdW": 1.39, "r²SCAN+rVV10": 1.35, "range": "0.57 eV, 41% of their mean size", "signs": "agree"}, "energy_over_that_on_the_face_eV": {"rev-vdW-DF2": 1.68, "RPBE": 1.79, "BEEF-vdW": 1.79, "r²SCAN+rVV10": 1.79, "range": "0.11 eV, 6% of their mean size", "signs": "agree"}, "in_rev-vdW-DF2": {"depth_Å": 0.43, "height_over_the_clean_face's_outermost_atoms_Å": -1.4, "nearest_neighbours_Å": {"Si": [1.75, 1.8], "Ta": [2.17, 2.35, 2.37]}, "bader_charge_e": -2.07, "largest_move_of_a_film_atom_Å": 0.74, "strain_energy_of_the_film_without_its_guests_on_the_structures_mesh_eV": 1.06, "wavenumbers_cm-1": "373 413 737", "it_and_its_neighbours_Å": "N 0.00 0.00 -1.40; Si -0.01 -1.27 -0.21; Si -0.11 1.54 -2.33; Ta -0.02 -1.10 -3.27; Ta 2.32 0.30 -1.57; Ta -2.34 0.29 -1.57"}}, "deep": {"formation_energy_eV": {"from": "NH3 less 3/2 H2, in the gas", "rev-vdW-DF2": 2.04, "RPBE": 2.63, "BEEF-vdW": 2.36, "r²SCAN+rVV10": 2.28, "range": "0.59 eV, 25% of their mean size", "signs": "agree"}, "energy_over_that_on_the_face_eV": {"rev-vdW-DF2": 2.61, "RPBE": 2.73, "BEEF-vdW": 2.75, "r²SCAN+rVV10": 2.72, "range": "0.14 eV, 5% of their mean size", "signs": "agree"}, "in_rev-vdW-DF2": {"depth_Å": 2.19, "height_over_the_clean_face's_outermost_atoms_Å": -3.31, "nearest_neighbours_Å": {"Si": [1.77, 1.85, 2.04], "Ta": [2.26]}, "bader_charge_e": -2.05, "largest_move_of_a_film_atom_Å": 0.75, "strain_energy_of_the_film_without_its_guests_on_the_structures_mesh_eV": 0.98, "wavenumbers_cm-1": "343 365 691", "it_and_its_neighbours_Å": "N 0.00 0.00 -3.31; Si 0.54 -0.23 -1.64; Si 0.32 -0.35 -5.10; Si -1.85 0.87 -3.32; Ta 0.45 2.07 -4.12"}}}, "barriers": {"rates": "By transition-state theory for one atom, at kT/h over the highest in free energy of the top and the two states, with no tunnelling or count of equivalent paths. Only that atom vibrates, harmonically and as in rev-vdW-DF2, with modes under 50 cm⁻¹ raised to that. At a top it has the two modes across its own motion.", "°C": [200, 300, 400], "from the face to the shallow state": {"route": "PET-MAD's route has 2 saddles, of which DFT tried the highest 2. DFT tried the tops of 3 routes.", "inward": {"barrier_eV": {"rev-vdW-DF2": 2.2, "RPBE": 2.23, "BEEF-vdW": 2.24, "r²SCAN+rVV10": 2.36, "range": "0.16 eV, 7% of their mean size"}, "rev-vdW-DF2_zero_point_change_to_the_top_eV": -0.03, "rev-vdW-DF2_prefactor_at_300_°C_per_s": "8.4e+12", "log10_rate_constant_per_s": {"rev-vdW-DF2": [-10.3, -6.2, -3.3], "RPBE": [-10.6, -6.5, -3.6], "BEEF-vdW": [-10.7, -6.5, -3.6], "r²SCAN+rVV10": [-12.0, -7.6, -4.5], "range": [1.7, 1.4, 1.2]}}, "outward": {"barrier_eV": {"rev-vdW-DF2": 0.52, "RPBE": 0.44, "BEEF-vdW": 0.45, "r²SCAN+rVV10": 0.57, "range": "0.13 eV, 26% of their mean size"}, "rev-vdW-DF2_zero_point_change_to_the_top_eV": -0.03, "rev-vdW-DF2_prefactor_at_300_°C_per_s": "8.5e+12", "log10_rate_constant_per_s": {"rev-vdW-DF2": [7.7, 8.6, 9.3], "RPBE": [8.5, 9.3, 9.9], "BEEF-vdW": [8.4, 9.2, 9.8], "r²SCAN+rVV10": [7.1, 8.2, 8.9], "range": [1.4, 1.1, 1.0]}}, "top_in_rev-vdW-DF2": {"depth_Å": -0.15, "height_over_the_clean_face's_outermost_atoms_Å": -1.07, "nearest_neighbours_Å": {"Si": [1.71, 2.09], "Ta": [2.04, 2.32]}, "bader_charge_e": -1.77, "largest_move_of_a_film_atom_Å": 0.92, "strain_energy_of_the_film_without_its_guests_on_the_structures_mesh_eV": 1.06, "wavenumbers_cm-1": "320 727", "it_and_its_neighbours_Å": "N 0.00 0.00 -1.07; Si -0.99 -1.15 -0.29; Ta 1.91 0.48 -1.59; Si -0.54 1.61 -2.29; Ta -0.46 -0.89 -3.17"}, "minima_on_its_two_sides_in_rev-vdW-DF2": {"outer": {"is": "on the face", "depth_Å": -1.03, "eV_against_the_top_on_the_structures_mesh": -2.08}, "inner": {"is": "shallow", "depth_Å": 0.44, "eV_against_the_top_on_the_structures_mesh": -0.49}}}, "from the shallow state to the deep state": {"route": "PET-MAD's route has 6 saddles, of which DFT tried the highest 4. DFT tried the tops of 3 routes.", "inward": {"barrier_eV": {"rev-vdW-DF2": 1.36, "RPBE": 1.29, "BEEF-vdW": 1.4, "r²SCAN+rVV10": 1.47, "range": "0.18 eV, 13% of their mean size"}, "rev-vdW-DF2_zero_point_change_to_the_top_eV": -0.03, "rev-vdW-DF2_prefactor_at_300_°C_per_s": "7.3e+12", "log10_rate_constant_per_s": {"rev-vdW-DF2": [-1.4, 1.2, 2.9], "RPBE": [-0.6, 1.8, 3.4], "BEEF-vdW": [-1.8, 0.8, 2.6], "r²SCAN+rVV10": [-2.6, 0.2, 2.1], "range": [2.0, 1.6, 1.3]}}, "outward": {"barrier_eV": {"rev-vdW-DF2": 0.43, "RPBE": 0.35, "BEEF-vdW": 0.44, "r²SCAN+rVV10": 0.54, "range": "0.19 eV, 43% of their mean size"}, "rev-vdW-DF2_zero_point_change_to_the_top_eV": -0.02, "rev-vdW-DF2_prefactor_at_300_°C_per_s": "6.3e+12", "log10_rate_constant_per_s": {"rev-vdW-DF2": [8.4, 9.2, 9.7], "RPBE": [9.3, 9.9, 10.4], "BEEF-vdW": [8.3, 9.1, 9.7], "r²SCAN+rVV10": [7.2, 8.2, 8.9], "range": [2.1, 1.7, 1.5]}}, "top_in_rev-vdW-DF2": {"depth_Å": 1.4, "height_over_the_clean_face's_outermost_atoms_Å": -2.26, "nearest_neighbours_Å": {"Si": [1.75], "Ta": [2.02, 2.08]}, "bader_charge_e": -1.63, "largest_move_of_a_film_atom_Å": 1.67, "strain_energy_of_the_film_without_its_guests_on_the_structures_mesh_eV": 2.23, "wavenumbers_cm-1": "453 627", "it_and_its_neighbours_Å": "N 0.00 0.00 -2.26; Si 0.67 0.39 -0.69; Ta -1.85 -0.53 -1.64; Ta 0.56 -1.77 -3.21"}, "minima_on_its_two_sides_in_rev-vdW-DF2": {"outer": {"is": "with one of the film's atoms moved by over 1.5 Å", "depth_Å": 1.3, "eV_against_the_top_on_the_structures_mesh": -0.25}, "inner": {"is": "shallow", "depth_Å": 2.04, "eV_against_the_top_on_the_structures_mesh": -0.47}}}}, "run_times": ["rev-vdW-DF2 single points on a crystal at several volumes in VASP (9 atoms): 716 s on 16 vCPUs (AMD EPYC).", "RPBE single points on a crystal at several volumes in VASP (9 atoms): 119 s on 16 vCPUs (AMD EPYC).", "BEEF-vdW single points on a crystal at several volumes in VASP (9 atoms): 758 s on 16 vCPUs (AMD EPYC).", "r²SCAN+rVV10 single points on a crystal at several volumes in VASP (9 atoms): 454 s on 16 vCPUs (AMD EPYC).", "a search with the learned potential PET-MAD, 6 runs (76 to 77 atoms): 19 to 4,717 s each on 16 vCPUs (AMD EPYC, Intel Xeon).", "rev-vdW-DF2 relaxation of a slab in VASP, with the learned potential PET-MAD choosing the steps, 22 runs (76 to 77 atoms): 405 to 1,362 s each on 16 vCPUs (AMD EPYC, Intel Xeon).", "rev-vdW-DF2 single point on a slab in VASP, with Bader's charges by critic2, 8 runs (76 to 77 atoms): 343 to 907 s each on 16 vCPUs (AMD EPYC, Intel Xeon).", "RPBE, BEEF-vdW and r²SCAN+rVV10 single points on a slab in VASP, 7 runs (76 to 77 atoms): 2,030 to 3,248 s each on 16 vCPUs (AMD EPYC, Intel Xeon).", "rev-vdW-DF2 test for spin in VASP (76 atoms): 762 s on 16 vCPUs (Intel Xeon).", "rev-vdW-DF2 test for spin, force constants of a guest, and single point without it in VASP, 6 runs (77 atoms): 1,252 to 2,017 s each on 16 vCPUs (AMD EPYC, Intel Xeon).", "rev-vdW-DF2 search for a saddle in VASP, with the learned potential PET-MAD choosing the steps, 10 runs (77 atoms): 736 to 2,020 s each on 16 vCPUs (AMD EPYC, Intel Xeon).", "rev-vdW-DF2 relaxations from a saddle's two sides in VASP, with the learned potential PET-MAD choosing the steps, 4 runs (77 atoms): 1,789 to 3,126 s each on 16 vCPUs (AMD EPYC, Intel Xeon).", "rev-vdW-DF2 band between two minima in VASP, with the learned potential PET-MAD choosing the steps, 4 runs (77 atoms): 552 to 3,685 s each on 32 vCPUs (AMD EPYC, Intel Xeon).", "rev-vdW-DF2 relaxation of a molecule, and its single points in four functionals, in VASP, 2 runs (2 to 4 atoms): 132 to 197 s each on 16 vCPUs (AMD EPYC, Intel Xeon)."]}